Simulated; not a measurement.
{"formula": "Sr3La(CN2)2F5", "space_group": "Cm", "property": "band gap", "method": {"name": "HSE06, without phonons or spin–orbit coupling, but for the values that name the coupling", "program": "dft", "known_error": "In our tests on ten ionic halides to which it gave 4 to 6 eV, HSE06 was 1.1 to 2.6 eV narrower than the measured band gap."}, "notes": ["Coordinates of k are in the reciprocal axes of the conventional cell."], "structure": {"cell": {"a": 6.573, "b": 11.541, "c": 6.548, "beta": 119.81}, "sites": [["Sr", "2a", 0, 0, 0], ["Sr", "4b", 0.1735, 0.3418, 0.3314], ["La", "2a", 0.3319, 0, 0.6646], ["C", "4b", 0.1861, 0.2486, 0.8235], ["N", "4b", 0.1132, 0.3363, 0.7015], ["N", "4b", 0.2604, 0.1604, 0.9427], ["F", "2a", 0.4129, 0, 0.3367], ["F", "2a", 0.6592, 0, 0.0682], ["F", "2a", 0.924, 0, 0.5884], ["F", "4b", 0.061, 0.1383, 0.336]], "relaxed_in": "r²SCAN", "starting_structure": "a calculated one from the Materials Project"}, "values": {"band_gap_eV": 5.48, "gap_type": "indirect", "valence_top_at": "zone-boundary point k = (0, 1, 0.5)", "conduction_bottom_at": "zone-boundary point k = (0, 1, 0)", "least_direct_gap_eV": 5.65, "least_direct_gap_at": "zone-boundary point k = (0, 1, 0)", "band_gap_with_spin_orbit_eV": 5.46}, "ground_state": {"method": "r²SCAN", "program": "dft", "energy_above_hull_meV_per_atom": 0, "band_gap_eV": 4.28, "magnetic_order": "none"}, "notes_on_the_results": {"notes": ["The gap with spin–orbit coupling is HSE06's, less the 0.02 eV that the coupling takes from the gap in r²SCAN on this structure."]}, "run_times": {"this_property": ["HSE06 single point with band energies (15 atoms, 3×3×3 k-mesh, bands at 5 k-points): 17 s on 16 vCPUs (AMD EPYC).", "r²SCAN+SOC single point with band energies (15 atoms, 48 k-points, with a search for the band edges over many further k-points): 44 s on 16 vCPUs (AMD EPYC).", "Together these used 16 vCPU-minutes.", "Of these, the runs added for a study of the band edges with spin–orbit coupling (methods run: r²SCAN+SOC) used 12 vCPU-minutes.", "A calculation may also rest on runs that weren't added for it."]}}